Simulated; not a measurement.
{"formula": "MgTi3Co4", "space_group": "R-3m", "property": "magnetic moments under pressure", "method": {"name": "r²SCAN, from cells of slightly less and more volume with the shape and atoms relaxed, at 0 K", "program": "dft", "known_error": "In our tests of r²SCAN on three strongly magnetic metals, the net moment's fall with pressure was within 12% of the measured one in two of them, but three times too small in YFe₂, and in 29 crystals whose d ln m/d ln V was 1 or more, another meta-GGA found no magnetic order in half, and typically differed by a factor of two in the rest."}, "notes": ["The remaining notes are on the crystal's structure and ground state.", "r²SCAN puts the magnetic metals Cr, Fe and Co too low in energy beside many of their compounds, so one that has been made can seem unstable, most of all where that element is among its competing phases.", "r²SCAN can give a metal moments that are too large, or that the real one lacks, and can choose the wrong order."], "values": {"log_moment_slope_with_log_volume": 2.28, "hydrostatic_bulk_modulus_GPa": 144}, "structure": {"cell": {"a": 4.212, "c": 20.655}, "sites": [["Mg", "3a", 0, 0, 0], ["Ti", "3b", 0, 0, 0.5], ["Ti", "6c", 0, 0, 0.2529], ["Co", "6c", 0, 0, 0.1289], ["Co", "6c", 0, 0, 0.3795]], "relaxed_in": "r²SCAN", "starting_structure": "a calculated one from the Alexandria database"}, "ground_state": {"method": "r²SCAN", "program": "dft", "energy_above_hull_meV_per_atom": 9, "magnetic_order": "ferromagnetic"}, "notes_on_the_results": {"notes": ["With 2% less and more volume (steps of 0.02 in ln V), and the shape and atoms relaxed, in the same magnetic order, the pressure changes by +3.03 and −2.75 GPa, which is a bulk modulus of 144 GPa. Each 1% of volume changes a by 0.33% and c by 0.35%.", "The integral of the spin density's size, which is 0.91 μB per atom, changes by −4.51% when squeezed and by +4.61% when stretched, so d ln m/d ln V is 2.28. The net moment changes by +0.003 and −0.003 μB per formula unit."]}, "run_times": {"this_property": ["r²SCAN relaxation in a fixed cell, 5 runs (8 atoms, 864 k-points, spin-polarised): from 13 s to 42 s (both of those: 4 steps) on 16 vCPUs, summing to 1.9 min."]}}